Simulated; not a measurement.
{"material": "amorphous Zn₀.₆Sc₀.₄O₁.₂ on SiGe₃", "family": "amorphous insulators on silicon, germanium and other cubic channels", "design": {"channel": "SiGe3", "host": "Zn", "guest": "Sc", "share": 0.4, "nitrogen": 0}, "what": "one cell of amorphous Zn₀.₆Sc₀.₄O₁.₂", "formula": "Sc22Zn33O66", "method": "Quenched from the melt with the learned potential PET-MAD, which also gave the vibrations, and relaxed with its cell in r²SCAN (our DFT code). The gap with vibrations is from one snapshot, so its difference from the gap at rest is noisy. A gap is at Γ. It passes over one filled level for every 20 anions, and up to as many empty ones that are spread over fewer than ten atoms. The optical permittivity is from r²SCAN in VASP.", "check_against_measurements": {"summary": "This method failed its check, against internal photoemission from one group on 12 channels and photoemission from seven groups on silicon. Between channels, a change in the insulator's conduction edge over the channel's valence edge was 0.68 eV off (root mean square), where 0.5 was allowed and predicting no change gives 0.70. A change of insulator was 0.69 eV off for electrons, against 0.64, and 0.87 for holes, against 0.92. Without silica, both were about twice as far off as predicting no change. Against internal photoemission, the conduction edges of insulators other than silica lay 0.5 eV too low on silicon, on average, and 0.5 eV too high on germanium. Barriers for holes were 0.7 eV too high on average, and Al₂O₃'s and HfO₂'s on silicon 0.9 to 2.3 eV too high. Nine of the alloy channels weren't compared, SiGe among them. The channel's gap, which the barrier for electrons subtracts, is unchecked, as are the density, the permittivity and the bonds.", "properties": {}}, "caveats": ["By our own rule, a cell is partly crystallised if its cations' strongest Bragg peak is over half a perfect crystal's. Glassy ones have 0.15 to 0.4 of it, and some lie between.", "The hybrid's gaps of these glasses can miss those of real films by about 2 eV either way. Silica's is 9.9 eV against a measured 8.9 (Afanas'ev and Stesmans, 2000)."], "quench_ps": 15.3, "partly_crystallised": false, "density_g_cm3": 4.677, "optical_permittivity_zz": 4.097, "gap_ev": {"r2scan": 2.507, "hse06": 3.626, "dielectric_dependent_pbe0": 4.307, "dielectric_dependent_pbe0_with_vibrations": 4.13}, "cations": {"Sc": {"anions_around": 5.773, "median_bond_angstrom": 2.106}, "Zn": {"anions_around": 3.97, "median_bond_angstrom": 1.973}}, "largest_force_left_ev_angstrom": 0.028, "structure_from_learned_potential": {"lattice_angstrom": [[11.423, 0.0, 0.0], [0.0, 11.423, 0.0], [0.0, 0.0, 11.423]], "sites_fractional": [["O", 0.085, 0.9914, 0.9569], ["O", 0.6026, 0.5251, 0.4813], ["O", 0.7248, 0.012, 0.6312], ["O", 0.5907, 0.8286, 0.4305], ["O", 0.3514, 0.3352, 0.9248], ["O", 0.6642, 0.3421, 0.338], ["O", 0.4401, 0.5854, 0.9484], ["Zn", 0.6396, 0.1626, 0.901], ["Zn", 0.3105, 0.5969, 0.0488], ["Zn", 0.3933, 0.786, 0.9638], ["O", 0.1368, 0.794, 0.7473], ["O", 0.7485, 0.88, 0.8905], ["O", 0.9877, 0.5362, 0.9708], ["O", 0.5215, 0.0339, 0.8946], ["Sc", 0.964, 0.5791, 0.3637], ["O", 0.0044, 0.5253, 0.728], ["Zn", 0.3071, 0.0627, 0.5856], ["Sc", 0.1399, 0.5047, 0.6173], ["Zn", 0.1208, 0.1846, 0.7066], ["Zn", 0.2157, 0.3282, 0.0174], ["O", 0.9594, 0.4972, 0.1988], ["Zn", 0.0818, 0.0729, 0.4201], ["Zn", 0.2032, 0.9381, 0.8455], ["Sc", 0.0579, 0.6491, 0.8446], ["Zn", 0.3613, 0.4847, 0.8321], ["Zn", 0.8017, 0.7081, 0.9234], ["Sc", 0.6726, 0.4406, 0.788], ["Zn", 0.2832, 0.7193, 0.6993], ["O", 0.6723, 0.5863, 0.8805], ["Sc", 0.8937, 0.6262, 0.6237], ["Sc", 0.0886, 0.5782, 0.1128], ["Sc", 0.9065, 0.9603, 0.9325], ["Zn", 0.848, 0.0285, 0.2135], ["O", 0.0428, 0.6104, 0.5179], ["Zn", 0.7632, 0.1255, 0.4561], ["Zn", 0.4419, 0.2831, 0.719], ["Sc", 0.4411, 0.5193, 0.5373], ["O", 0.7731, 0.637, 0.082], ["O", 0.8954, 0.7145, 0.7843], ["O", 0.2291, 0.5643, 0.763], ["Zn", 0.6899, 0.2986, 0.1735], ["O", 0.1394, 0.6255, 0.2868], ["Sc", 0.3266, 0.9133, 0.1767], ["O", 0.8381, 0.006, 0.3717], ["O", 0.8068, 0.3758, 0.9034], ["Sc", 0.5449, 0.6742, 0.7878], ["Zn", 0.5235, 0.4327, 0.2739], ["O", 0.6556, 0.7405, 0.6678], ["O", 0.4073, 0.7952, 0.7923], ["Zn", 0.6581, 0.6841, 0.4982], ["Sc", 0.848, 0.4792, 0.0527], ["O", 0.1849, 0.0179, 0.6984], ["Sc", 0.0495, 0.9109, 0.6377], ["Sc", 0.0033, 0.3182, 0.2471], ["O", 0.1728, 0.3344, 0.3237], ["O", 0.9297, 0.9696, 0.7548], ["O", 0.4055, 0.5321, 0.3336], ["O", 0.9808, 0.2358, 0.7948], ["Zn", 0.4193, 0.8252, 0.4872], ["O", 0.8957, 0.8092, 0.5801], ["O", 0.0871, 0.9038, 0.4602], ["Sc", 0.5937, 0.6169, 0.0599], ["Zn", 0.9016, 0.8627, 0.4241], ["O", 0.1068, 0.3303, 0.5955], ["O", 0.4428, 0.2623, 0.2785], ["O", 0.344, 0.7446, 0.1286], ["Zn", 0.8511, 0.7685, 0.1621], ["Zn", 0.9191, 0.3929, 0.7699], ["Sc", 0.1397, 0.7976, 0.3322], ["Zn", 0.5371, 0.252, 0.4292], ["O", 0.3871, 0.6865, 0.5716], ["O", 0.5002, 0.5099, 0.7215], ["O", 0.8503, 0.3083, 0.1272], ["O", 0.4453, 0.9666, 0.595], ["Zn", 0.613, 0.8461, 0.2631], ["O", 0.9408, 0.8047, 0.0194], ["O", 0.4499, 0.3267, 0.5464], ["Sc", 0.0981, 0.0836, 0.1151], ["O", 0.3095, 0.9326, 0.9823], ["Zn", 0.1077, 0.8371, 0.043], ["O", 0.5898, 0.1918, 0.0728], ["O", 0.1647, 0.6886, 0.9886], ["Zn", 0.5004, 0.3374, 0.0044], ["O", 0.2963, 0.2176, 0.6756], ["O", 0.2697, 0.472, 0.5071], ["O", 0.0322, 0.1419, 0.2735], ["Zn", 0.4004, 0.0786, 0.0106], ["O", 0.224, 0.4702, 0.1121], ["Zn", 0.5293, 0.1203, 0.2303], ["O", 0.5702, 0.2962, 0.8246], ["O", 0.0748, 0.2548, 0.0573], ["Sc", 0.6264, 0.9241, 0.0125], ["O", 0.284, 0.1089, 0.1365], ["Zn", 0.4711, 0.948, 0.7591], ["O", 0.5726, 0.6889, 0.2158], ["O", 0.1437, 0.9099, 0.1942], ["O", 0.7969, 0.1212, 0.8745], ["O", 0.9121, 0.0747, 0.0724], ["O", 0.9238, 0.3869, 0.396], ["O", 0.7957, 0.2497, 0.562], ["O", 0.3238, 0.8293, 0.3439], ["O", 0.7882, 0.467, 0.6588], ["Sc", 0.2638, 0.2963, 0.5108], ["Sc", 0.7832, 0.8584, 0.71], ["Zn", 0.2414, 0.4901, 0.323], ["Sc", 0.7513, 0.4264, 0.4777], ["O", 0.2497, 0.1293, 0.4372], ["Sc", 0.9057, 0.2303, 0.9693], ["O", 0.8147, 0.5999, 0.4583], ["O", 0.6009, 0.0995, 0.3943], ["Zn", 0.9661, 0.2775, 0.5182], ["O", 0.7364, 0.9015, 0.1565], ["O", 0.9477, 0.7549, 0.3002], ["Zn", 0.603, 0.9767, 0.5179], ["Zn", 0.4152, 0.6883, 0.2763], ["Sc", 0.856, 0.1236, 0.6971], ["O", 0.5001, 0.9666, 0.161], ["O", 0.9966, 0.1097, 0.5717], ["Zn", 0.2811, 0.2101, 0.2757], ["O", 0.5635, 0.7755, 0.9724], ["O", 0.5924, 0.4378, 0.1083]]}, "structure_after_r2scan": {"lattice_angstrom": [[11.569, 0.22, -0.235], [0.22, 11.51, 0.067], [-0.235, 0.067, 11.214]], "sites_fractional": [["O", 0.0812, 0.9902, 0.9567], ["O", 0.6029, 0.525, 0.4908], ["O", 0.7255, 0.0192, 0.6202], ["O", 0.5847, 0.8297, 0.4279], ["O", 0.3508, 0.3362, 0.9301], ["O", 0.6598, 0.3432, 0.3391], ["O", 0.436, 0.5946, 0.9483], ["Zn", 0.6419, 0.1587, 0.9054], ["Zn", 0.3098, 0.5973, 0.0505], ["Zn", 0.3973, 0.7821, 0.9655], ["O", 0.1329, 0.7947, 0.7478], ["O", 0.7445, 0.8865, 0.8864], ["O", 0.9911, 0.5395, 0.9707], ["O", 0.5161, 0.0414, 0.898], ["Sc", 0.9613, 0.5812, 0.3623], ["O", 0.0049, 0.5247, 0.7306], ["Zn", 0.3062, 0.0606, 0.5913], ["Sc", 0.138, 0.5002, 0.6218], ["Zn", 0.1229, 0.1838, 0.7088], ["Zn", 0.2163, 0.3294, 0.0215], ["O", 0.9673, 0.4972, 0.1989], ["Zn", 0.0857, 0.0714, 0.4226], ["Zn", 0.1991, 0.9343, 0.8486], ["Sc", 0.0546, 0.6514, 0.8457], ["Zn", 0.365, 0.4841, 0.8358], ["Zn", 0.7884, 0.7097, 0.9139], ["Sc", 0.6712, 0.4416, 0.7855], ["Zn", 0.2788, 0.7183, 0.703], ["O", 0.6647, 0.5895, 0.8716], ["Sc", 0.8908, 0.6279, 0.6216], ["Sc", 0.0923, 0.5782, 0.1155], ["Sc", 0.9037, 0.9611, 0.9323], ["Zn", 0.8422, 0.0299, 0.2077], ["O", 0.0383, 0.6095, 0.5202], ["Zn", 0.7599, 0.1229, 0.4585], ["Zn", 0.445, 0.278, 0.7216], ["Sc", 0.4416, 0.512, 0.5364], ["O", 0.7734, 0.6373, 0.0765], ["O", 0.8902, 0.716, 0.7834], ["O", 0.2285, 0.5665, 0.7654], ["Zn", 0.6998, 0.3042, 0.1761], ["O", 0.1405, 0.6255, 0.2906], ["Sc", 0.3273, 0.9093, 0.1816], ["O", 0.8429, 0.0139, 0.3688], ["O", 0.8114, 0.3807, 0.9019], ["Sc", 0.5342, 0.6755, 0.7641], ["Zn", 0.514, 0.4256, 0.2624], ["O", 0.6555, 0.7446, 0.6629], ["O", 0.4026, 0.8015, 0.7912], ["Zn", 0.6563, 0.6823, 0.4911], ["Sc", 0.8564, 0.4829, 0.05], ["O", 0.1843, 0.0175, 0.6991], ["Sc", 0.0451, 0.9149, 0.637], ["Sc", 0.007, 0.3186, 0.2498], ["O", 0.1785, 0.3346, 0.3266], ["O", 0.9252, 0.9684, 0.7531], ["O", 0.4067, 0.5281, 0.3362], ["O", 0.9804, 0.2351, 0.7927], ["Zn", 0.4225, 0.8201, 0.4967], ["O", 0.8941, 0.8112, 0.5764], ["O", 0.0861, 0.9022, 0.4604], ["Sc", 0.5941, 0.6165, 0.0572], ["Zn", 0.9021, 0.8654, 0.4178], ["O", 0.1095, 0.3264, 0.5963], ["O", 0.4409, 0.262, 0.2675], ["O", 0.3476, 0.7433, 0.1312], ["Zn", 0.8501, 0.7676, 0.156], ["Zn", 0.9184, 0.3943, 0.7657], ["Sc", 0.1426, 0.7951, 0.3355], ["Zn", 0.5367, 0.2543, 0.4255], ["O", 0.4025, 0.6827, 0.5904], ["O", 0.4975, 0.5019, 0.7228], ["O", 0.8557, 0.313, 0.1286], ["O", 0.4468, 0.9648, 0.5958], ["Zn", 0.6108, 0.8447, 0.259], ["O", 0.941, 0.8056, 0.0193], ["O", 0.4493, 0.3221, 0.5454], ["Sc", 0.0986, 0.0831, 0.117], ["O", 0.3096, 0.9288, 0.9841], ["Zn", 0.1047, 0.8368, 0.0457], ["O", 0.6067, 0.1911, 0.0794], ["O", 0.1622, 0.6888, 0.9928], ["Zn", 0.5037, 0.3301, 0.0044], ["O", 0.3019, 0.2128, 0.6806], ["O", 0.2686, 0.4721, 0.513], ["O", 0.0378, 0.1447, 0.2742], ["Zn", 0.3927, 0.0713, 0.0117], ["O", 0.2304, 0.4708, 0.1156], ["Zn", 0.535, 0.1203, 0.2238], ["O", 0.5726, 0.2977, 0.8306], ["O", 0.0768, 0.2571, 0.057], ["Sc", 0.6248, 0.9237, 0.0107], ["O", 0.2815, 0.1032, 0.1382], ["Zn", 0.4641, 0.951, 0.7655], ["O", 0.5779, 0.6852, 0.2192], ["O", 0.1469, 0.9098, 0.1968], ["O", 0.7975, 0.1268, 0.87], ["O", 0.9136, 0.0768, 0.0726], ["O", 0.9243, 0.3879, 0.3968], ["O", 0.7958, 0.2521, 0.56], ["O", 0.324, 0.8211, 0.3507], ["O", 0.7884, 0.4698, 0.6587], ["Sc", 0.2634, 0.2955, 0.5111], ["Sc", 0.7809, 0.8628, 0.7028], ["Zn", 0.2445, 0.4884, 0.3227], ["Sc", 0.752, 0.4277, 0.4757], ["O", 0.2505, 0.1286, 0.4383], ["Sc", 0.9068, 0.2326, 0.9683], ["O", 0.811, 0.6012, 0.4521], ["O", 0.6, 0.1011, 0.3918], ["Zn", 0.9652, 0.2741, 0.5197], ["O", 0.7349, 0.9014, 0.1586], ["O", 0.9491, 0.7552, 0.2986], ["Zn", 0.5959, 0.9778, 0.5139], ["Zn", 0.4246, 0.6841, 0.2809], ["Sc", 0.856, 0.1271, 0.6961], ["O", 0.4971, 0.9661, 0.1602], ["O", 0.9967, 0.1083, 0.5716], ["Zn", 0.2843, 0.2072, 0.2759], ["O", 0.5659, 0.7777, 0.9726], ["O", 0.5884, 0.4383, 0.1048]]}, "run_times": ["r²SCAN and HSE06 on the channel's crystal in our DFT code (8 atoms): 227 s on 16 vCPUs (AMD EPYC).", "melt, quench and vibrations of the glass with PET-MAD, 6 runs (121 atoms): 1,532 to 2,779 s each on 4 vCPUs (AMD EPYC, Intel Xeon).", "r²SCAN relaxation of the glass in our DFT code, 6 runs (121 atoms): 198 to 556 s each on 16 vCPUs (AMD EPYC, Intel Xeon).", "levels of the glass in our DFT code, once with HSE06 and twice with dielectric-dependent PBE0, 6 runs (121 atoms): 420 to 1,261 s each on 16 vCPUs (AMD EPYC, Intel Xeon).", "melt and quench of the insulator on the channel with PET-MAD, 10 runs (247 atoms): 689 to 1,807 s each on 16 vCPUs (AMD EPYC, Intel Xeon).", "r²SCAN relaxation of the stack in our DFT code, 10 runs (247 atoms): 240 to 1,325 s each on 16 vCPUs (AMD EPYC, Intel Xeon)."]}